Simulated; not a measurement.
{"material": "NiP₃ on AlGaAs₂(001)", "family": "metallic compounds on III–V and II–VI semiconductors", "design": {"semiconductor": "AlGaAs2", "face": "(001)", "contact": "NiP3"}, "name": "NiP₃ on AlGaAs₂(001)", "semiconductor": "AlGaAs2", "semiconductor_face": "(001)", "contact": "NiP3", "contact_structure": "relaxed from COD 1526484", "contact_space_group": "Im-3", "spin": "none, so any magnetic order is left out", "terminating_element": null, "segregated_element": null, "method": "Periodic cells of alternating semiconductor and contact, each with two interfaces and its own orientation of the contact, which takes the strain. The learned potential PET-MAD chose each cell's endings and arrangement. Our DFT code then relaxed all but the semiconductor's middle in r²SCAN (PAW, 480 eV). A barrier joins r²SCAN's Fermi level to the bulk's HSE06 band edges through the electrostatic potential in that middle, with spin–orbit coupling in the valence edge. It and the interface energy are means of the cell's two interfaces. The interface energy is against the bulk semiconductor and the strained contact, whose strain energy is the learned potential's, at the chemical potentials given, which are in the middle of any range that is left free, and against the pure element for any added atoms. That with no reservoir has each cell at the potentials that favour it least, of those that the two crystals allow with the difference between the two mixed elements held as given. A relaxation has settled once its forces are under 0.12 eV/Å and the next step promises under 0.03 eV, or once they are under 0.35 eV/Å and two steps have gained under 0.03 eV.", "check_against_measurements": {"summary": "This method failed its comparison with measurements on such contacts. Against 47 published barriers of cleanly laid contacts on III–V crystals, nearly all pure metals and two on an antimony-covered face, it was 0.30 eV off (root mean square), and 0.19 eV too low on average. The difference between two contacts on one crystal was 0.22 eV off, which is worse than the 0.17 eV of predicting none, though the difference between two semiconductors under one metal did beat that. These compounds, the ordered alloys and interface energies are unchecked. So these values are this method's, and aren't known to be a real contact's.", "properties": {}}, "notes": ["with one cell, the barrier is that of the arrangement found, and another search could give a different one", "arsenic's chemical potential is against its layers as r²SCAN relaxed them, which lie much further apart than in grey arsenic", "every interface is clean and at 0 K; the search lets the outer 3 to 4 Å of each crystal mix, which for a reactive metal can take up most or all of the contact, as that may be only 11 Å thick", "the search is short and can miss the lowest arrangement, and the barriers have no image lowering or band bending", "the k-mesh is shifted to leave out the zone's centre, so states at a band's very edge aren't sampled; a negative barrier means that the Fermi level lies in the band, and its size is rough", "VASP supplied the band edges' small steps from the k-mesh to the true extrema, and the spin–orbit shift", "the two mixed elements' chemical potentials differ as the energies of formation of AlAs and GaAs do, or as nearly as the contact allows", "AlGaAs₂ is an ordered crystal, which stands for the alloy with equal parts", "a parent compound's calculated gap is 0.2 to 0.4 eV too narrow, so this crystal's is probably narrower than the real alloy's"], "caution": "Some of these results are doubtful; see the notes after them.", "electron_barrier_eV": 0.68, "hole_barrier_eV": 1.06, "hse06_band_gap_eV": 1.74, "interface_energy_J_per_m2": 0.82, "interface_energy_with_no_reservoir_J_per_m2": 1.16, "values_are": "means over the cells", "cells_without_a_result": 0, "barrier_standard_error_eV": 0.14, "barrier_standard_error_is": "from the 0.14 eV by which such a contact's cells usually scatter", "chemical_potentials_against_the_elements_eV": {"Al": -0.79, "Ga": -0.45, "As": -0.45, "Ni": -0.67, "P": -0.22}, "cells": [{"contact_face": "(100)", "contact_strains_percent": [3.0, 3.0], "area_angstrom2": 64.5, "formula": "Al20As32Ga16Ni16P44", "electron_barrier_eV": 0.68, "hole_barrier_eV": 1.06, "interface_energy_J_per_m2": 0.82, "rough_electron_barriers_at_the_semiconductors_upper_and_lower_faces_from_the_field_in_its_middle_eV": [0.6, 0.75], "k_mesh": [4, 4, 1], "largest_force_eV_per_angstrom": 0.084, "relaxation_settled": true, "thickest_mixed_layer_angstrom": 0.0, "contact_atoms": 60, "contact_atoms_over_3.6_angstrom_from_the_semiconductors": 44, "structure_from_the_learned_potential": {"lattice_angstrom": [[8.029, 0.0, 0.0], [0.0, 8.029, 0.0], [0.002, -0.09, 38.922]], "species": ["P", "P", "P", "P", "P", "P", "P", "P", "Ni", "Ni", "Ni", "Ni", "P", "P", "P", "P", "Al", "Al", "Al", "Al", "As", "As", "As", "As", "Ga", "Ga", "Ga", "Ga", "As", "As", "As", "As", "Al", "Al", "Al", "Al", "As", "As", "As", "As", "Ga", "Ga", "Ga", "Ga", "As", "As", "As", "As", "Al", "Al", "Al", "Al", "As", "As", "As", "As", "Ga", "Ga", "Ga", "Ga", "As", "As", "As", "As", "Al", "Al", "Al", "Al", "As", "As", "As", "As", "Ga", "Ga", "Ga", "Ga", "As", "As", "As", "As", "Al", "Al", "Al", "Al", "P", "P", "P", "P", "Ni", "Ni", "Ni", "Ni", "P", "P", "P", "P", "P", "P", "P", "P", "P", "P", "P", "P", "Ni", "Ni", "Ni", "Ni", "P", "P", "P", "P", "P", "P", "P", "P", "P", "P", "P", "P", "Ni", "Ni", "Ni", "Ni", "P", "P", "P", "P"], "cartesian_positions_angstrom": [[6.888, 5.156, -14.289], [6.887, 2.905, -14.289], [1.13, 5.156, -14.289], [1.13, 2.905, -14.29], [4.011, 6.892, -12.927], [4.011, 1.172, -12.927], [6.877, 0.019, -12.987], [1.147, 0.02, -12.987], [6.067, 2.073, -12.384], [6.068, 5.993, -12.384], [1.959, 2.07, -12.382], [1.956, 5.996, -12.385], [8.027, 5.134, -11.684], [8.027, 2.933, -11.667], [5.128, 4.03, -11.515], [2.894, 4.03, -11.519], [6.051, 2.287, -9.987], [1.988, 2.283, -9.985], [6.043, 5.762, -9.98], [1.986, 5.762, -9.983], [4.018, 1.98, -8.592], [4.013, 6.065, -8.586], [8.032, 2.019, -8.498], [8.03, 6.015, -8.496], [4.017, 4.02, -7.153], [4.014, 0.01, -7.119], [0.0, 0.005, -7.063], [0.003, 4.018, -7.031], [6.008, 0.0, -5.678], [5.996, 4.015, -5.677], [2.023, 0.0, -5.678], [2.039, 4.015, -5.676], [6.022, 6.022, -4.256], [6.022, 2.007, -4.256], [2.007, 6.022, -4.256], [2.007, 2.007, -4.256], [0.0, 6.022, -2.844], [0.0, 2.007, -2.844], [4.015, 6.022, -2.844], [4.015, 2.007, -2.844], [0.0, 0.0, -1.422], [0.0, 4.015, -1.422], [4.015, 0.0, -1.422], [4.015, 4.015, -1.422], [6.022, 0.0, 0.0], [6.022, 4.015, 0.0], [2.007, 0.0, 0.0], [2.007, 4.015, 0.0], [6.022, 6.022, 1.411], [6.022, 2.007, 1.411], [2.007, 6.022, 1.411], [2.007, 2.007, 1.411], [0.0, 6.022, 2.822], [0.0, 2.007, 2.822], [4.015, 6.022, 2.822], [4.015, 2.007, 2.822], [0.0, 0.0, 4.245], [0.0, 4.015, 4.245], [4.015, 0.0, 4.245], [4.015, 4.015, 4.245], [6.021, -0.004, 5.656], [6.022, 4.009, 5.695], [2.009, -0.005, 5.656], [2.009, 4.009, 5.695], [6.019, 6.042, 7.078], [2.007, 6.041, 7.078], [6.018, 1.977, 7.081], [2.009, 1.977, 7.081], [8.027, 6.078, 8.497], [8.028, 1.938, 8.498], [4.013, 6.068, 8.506], [4.013, 1.938, 8.512], [8.028, 4.008, 9.781], [4.014, 4.005, 9.806], [8.031, 8.022, 10.027], [4.016, 8.013, 10.036], [2.0, 4.0, 11.192], [6.026, 3.997, 11.194], [6.023, 8.011, 11.534], [2.01, 8.015, 11.535], [6.094, 2.157, 12.794], [1.924, 2.163, 12.795], [1.904, 5.835, 12.795], [6.104, 5.832, 12.797], [8.023, 2.789, 14.144], [8.022, 5.109, 14.151], [2.946, 3.937, 14.526], [5.07, 3.94, 14.529], [1.953, 5.877, 15.18], [6.066, 5.879, 15.182], [6.064, 2.007, 15.193], [1.954, 2.003, 15.193], [6.878, 7.959, 15.785], [1.142, 7.957, 15.784], [4.007, 6.785, 15.712], [4.009, 1.094, 15.71], [6.888, 5.064, 17.094], [1.128, 5.063, 17.094], [6.889, 2.825, 17.096], [1.127, 2.826, 17.096], [4.008, 6.819, 17.984], [4.011, 1.064, 17.985], [6.897, 7.957, 18.092], [1.124, 7.958, 18.093], [6.013, 1.922, 18.948], [2.014, 1.921, 18.949], [6.014, 5.964, 18.948], [2.01, 5.964, 18.948], [2.892, 3.943, 19.725], [5.131, 3.944, 19.727], [8.028, 2.79, 19.743], [8.027, 5.088, 19.745], [5.15, 6.842, 20.855], [2.869, 6.84, 20.855], [5.152, 1.043, 20.856], [2.871, 1.04, 20.856], [8.026, 2.791, 21.97], [8.026, 5.086, 21.971], [2.892, 3.942, 21.995], [5.132, 3.943, 21.996], [2.01, 5.96, 22.766], [6.018, 5.961, 22.768], [2.014, 1.92, 22.767], [6.014, 1.921, 22.768], [6.903, 7.955, 23.619], [1.123, 7.955, 23.62], [4.013, 6.812, 23.723], [4.013, 1.064, 23.723]]}, "structure_relaxed_in_r2scan": {"lattice_angstrom": [[8.029, 0.0, 0.0], [0.0, 8.029, 0.0], [0.001, -0.089, 38.886]], "species": ["P", "P", "P", "P", "P", "P", "P", "P", "Ni", "Ni", "Ni", "Ni", "P", "P", "P", "P", "Al", "Al", "Al", "Al", "As", "As", "As", "As", "Ga", "Ga", "Ga", "Ga", "As", "As", "As", "As", "Al", "Al", "Al", "Al", "As", "As", "As", "As", "Ga", "Ga", "Ga", "Ga", "As", "As", "As", "As", "Al", "Al", "Al", "Al", "As", "As", "As", "As", "Ga", "Ga", "Ga", "Ga", "As", "As", "As", "As", "Al", "Al", "Al", "Al", "As", "As", "As", "As", "Ga", "Ga", "Ga", "Ga", "As", "As", "As", "As", "Al", "Al", "Al", "Al", "P", "P", "P", "P", "Ni", "Ni", "Ni", "Ni", "P", "P", "P", "P", "P", "P", "P", "P", "P", "P", "P", "P", "Ni", "Ni", "Ni", "Ni", "P", "P", "P", "P", "P", "P", "P", "P", "P", "P", "P", "P", "Ni", "Ni", "Ni", "Ni", "P", "P", "P", "P"], "cartesian_positions_angstrom": [[6.884, 5.166, -14.294], [6.884, 2.893, -14.295], [1.141, 5.166, -14.293], [1.141, 2.893, -14.294], [4.012, 6.894, -12.943], [4.012, 1.165, -12.943], [6.895, 0.016, -12.979], [1.129, 0.016, -12.979], [6.061, 2.067, -12.392], [6.06, 5.992, -12.39], [1.964, 2.066, -12.39], [1.965, 5.992, -12.39], [8.027, 5.143, -11.66], [8.027, 2.919, -11.65], [5.126, 4.027, -11.518], [2.899, 4.027, -11.518], [6.04, 2.303, -9.994], [1.989, 2.303, -9.993], [6.038, 5.743, -9.991], [1.989, 5.743, -9.991], [4.015, 1.973, -8.584], [4.013, 6.067, -8.581], [8.029, 2.017, -8.504], [8.028, 6.014, -8.502], [4.015, 4.018, -7.161], [4.015, 0.006, -7.111], [0.0, 0.002, -7.065], [0.0, 4.015, -7.052], [6.009, 0.001, -5.669], [5.998, 4.015, -5.676], [2.021, 0.001, -5.669], [2.032, 4.015, -5.676], [6.022, 6.022, -4.256], [6.022, 2.007, -4.256], [2.007, 6.022, -4.256], [2.007, 2.007, -4.256], [0.0, 6.022, -2.844], [0.0, 2.007, -2.844], [4.015, 6.022, -2.844], [4.015, 2.007, -2.844], [0.0, 0.0, -1.422], [0.0, 4.015, -1.422], [4.015, 0.0, -1.422], [4.015, 4.015, -1.422], [6.022, 0.0, 0.0], [6.022, 4.015, 0.0], [2.007, 0.0, 0.0], [2.007, 4.015, 0.0], [6.022, 6.022, 1.411], [6.022, 2.007, 1.411], [2.007, 6.022, 1.411], [2.007, 2.007, 1.411], [0.0, 6.022, 2.822], [0.0, 2.007, 2.822], [4.015, 6.022, 2.822], [4.015, 2.007, 2.822], [0.0, 0.0, 4.245], [0.0, 4.015, 4.245], [4.015, 0.0, 4.245], [4.015, 4.015, 4.245], [6.021, -0.003, 5.65], [6.02, 4.011, 5.69], [2.008, -0.004, 5.649], [2.009, 4.011, 5.69], [6.021, 6.044, 7.088], [2.007, 6.043, 7.088], [6.019, 1.977, 7.09], [2.008, 1.977, 7.09], [8.028, 6.07, 8.504], [8.028, 1.949, 8.504], [4.014, 6.071, 8.51], [4.013, 1.939, 8.515], [8.028, 4.009, 9.823], [4.013, 4.007, 9.816], [8.028, 8.025, 10.027], [4.014, 8.015, 10.048], [2.019, 4.004, 11.209], [6.008, 4.004, 11.208], [6.029, 8.016, 11.527], [1.996, 8.018, 11.526], [6.11, 2.154, 12.811], [1.914, 2.154, 12.812], [1.892, 5.851, 12.812], [6.13, 5.849, 12.813], [8.026, 2.798, 14.162], [8.026, 5.11, 14.174], [2.95, 3.937, 14.567], [5.073, 3.937, 14.565], [1.968, 5.89, 15.191], [6.056, 5.891, 15.192], [6.055, 1.996, 15.203], [1.968, 1.996, 15.203], [6.894, 7.959, 15.822], [1.129, 7.959, 15.822], [4.012, 6.802, 15.728], [4.012, 1.079, 15.729], [6.893, 5.07, 17.096], [1.132, 5.07, 17.096], [6.894, 2.822, 17.1], [1.131, 2.822, 17.1], [4.012, 6.804, 17.992], [4.012, 1.08, 17.99], [6.887, 7.956, 18.099], [1.138, 7.956, 18.099], [6.008, 1.922, 18.94], [2.016, 1.922, 18.941], [6.008, 5.963, 18.939], [2.017, 5.963, 18.939], [2.896, 3.942, 19.739], [5.129, 3.942, 19.738], [8.027, 2.794, 19.707], [8.028, 5.092, 19.711], [5.159, 6.821, 20.852], [2.867, 6.822, 20.852], [5.159, 1.061, 20.852], [2.867, 1.061, 20.852], [8.028, 2.797, 21.95], [8.028, 5.082, 21.95], [2.892, 3.942, 21.966], [5.135, 3.942, 21.966], [2.022, 5.959, 22.75], [6.005, 5.959, 22.749], [2.021, 1.923, 22.749], [6.006, 1.923, 22.749], [6.902, 7.954, 23.624], [1.126, 7.955, 23.623], [4.014, 6.805, 23.678], [4.014, 1.079, 23.679]]}}], "notes_on_the_results": {"notes": ["the search could add or remove atoms at the chemical potentials given, as if from a reservoir, and the interface energy includes what that gained; had the two crystals been their only source, with pure elements left over or the alloy's proportions shifted, the same cells would give 1.16 J/m², or less if those elements reacted in turn", "along (001) this ordered alloy is a stack of pure planes, and the search tried only three of each face's four endings, so which parent compound's layer meets the contact, and a surplus of up to a plane, may come from that limit or from only a slight preference"]}, "run_times": ["structure search with the learned potential PET-MAD (128 atoms): 655 s on 16 vCPUs (AMD EPYC).", "r²SCAN relaxation in our DFT code (128 atoms): 124 s on 16 vCPUs (Intel Xeon).", "r²SCAN single point in our DFT code (128 atoms): 449 s on 16 vCPUs (AMD EPYC)."]}